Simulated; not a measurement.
{"material": "amorphous Al₄₇B₂₉Ti₂₄ oxide", "family": "silicate glasses and oxynitrides", "design": {"base": "Al", "second": "Ti", "second_percent": 24, "third": "B", "third_percent": 29, "fourth": null, "fourth_percent": 0, "nitrogen": 0}, "nominal_atomic_percent": {"Al": 17.94, "B": 11.07, "O": 61.83, "Ti": 9.16}, "method": "One cell of this glass, which learned potentials quenched from the melt and DFT then relaxed. One cell's values scatter about the glass's. Springs kept the hot anions from pairing. So fast a quench leaves more disorder than a real glass has, and the composition may really crystallise or unmix. VASP then calculated the cells in r²SCAN+rVV10 at one k-point, without spin. A cell counts as relaxed if no force is over 0.15 eV/Å. A learned potential proposes how the ions follow a strain or a field, and directions in which it slides are pinned. That can leave one cell's modulus a fifth too high. The moduli are Voigt's averages, an upper bound. Neighbours are counted within 1.32 times the cation's usual distance to its three nearest anions, and their means are over the cations. The mean bond length averages each kind of bond's median. The formation energy is from the elements' crystals and molecules, whose runs had their own cutoff and k-meshes, with no correction. The electrons' responses are plain r²SCAN's. The spectrum is of independent electrons on a finer mesh, with the empty bands raised by HSE06's shift. Tauc's line is fitted where α is 30,000 to 200,000 per cm, and no gap is given where it ends well below the cells' lowest transitions. The index is at 633 nm, from ε∞ in a finite field, with that spectrum's dispersion.", "check_against_measurements": {"summary": "Against measurements on dense films and bulk glasses of oxides and oxynitrides, this method's mean error, and its root-mean-square error in a change, were: density 1% low and 5% (45 cases); Young's modulus 18% low and 21% (29 cases); index 1% high and 3% (34 cases); dielectric constant κ 3% low and 37% (76 cases); Tauc gap 13% low and 23% (31 cases, and 1 with no value). Over amorphous materials of all sorts, they were 1% high and 2% for 50 bond lengths, and 1% high and 13% for 53 coordination numbers. No formation energy or thermal conductivity was compared.", "properties": {"density": {"bar": "met", "least_change_taken_as_resolved": "12%"}, "Young's modulus": {"bar": "missed, with an error in a change of 21% (23% among films), against a bar of 11% and 64% for predicting no change", "least_change_taken_as_resolved": "26%"}, "refractive index": {"bar": "missed, with an error in a change of 4.1% among films, against a bar of 3.5% and 19% for predicting no change", "least_change_taken_as_resolved": "7%"}, "dielectric constant κ": {"bar": "missed, with an error in a change of 37% (45% among films), against a bar of 15% and 90% for predicting no change", "least_change_taken_as_resolved": "57%"}, "Tauc gap": {"bar": "missed, with an error in a change of 23%, against a bar of 9% and 39% for predicting no change", "least_change_taken_as_resolved": "26%"}, "mean bond length": {"bar": "missed, with an error in a change of 2.7% among films, against a bar of 2% and 22% for predicting no change", "least_change_taken_as_resolved": "4%"}, "mean coordination number": {"bar": "missed, with an error in a change of 13% (15% among films), against a bar of 10% and 69% for predicting no change", "least_change_taken_as_resolved": "17%"}}}, "atoms_in_the_cell": {"Al": 17, "B": 11, "O": 60, "Ti": 9}, "density_g_per_cm3": 2.78, "youngs_modulus_gpa": 81.099, "mean_coordination": 4.27, "mean_bond_length_angstrom": 1.763, "formation_energy_ev_per_atom": -2.993, "static_dielectric_constant": 7.559, "refractive_index": 1.743, "tauc_gap_ev": 4.348, "bulk_modulus_gpa": 67.198, "shear_modulus_gpa": 31.22, "electronic_dielectric_constant": 2.95, "hse06_gap_between_levels_at_gamma_ev": 3.853, "failures": [], "structure_from_the_learned_potential": {"cubic_cell_side_angstrom": 10.567, "positions_angstrom": {"Al": [[5.67, 10.499, 2.454], [1.799, 10.233, 8.726], [6.742, 4.078, 4.534], [3.391, 7.337, 2.371], [5.255, 0.077, 5.479], [2.035, 0.915, 5.505], [4.773, 5.381, 2.995], [3.564, 1.351, 0.231], [10.238, 0.077, 3.877], [9.895, 6.429, 8.227], [10.49, 4.811, 2.449], [3.382, 1.88, 7.537], [2.669, 6.404, 5.29], [4.194, 2.362, 3.431], [6.141, 8.024, 3.824], [8.207, 10.391, 6.308], [1.114, 3.734, 5.618]], "B": [[5.366, 7.098, 6.419], [9.714, 2.045, 5.817], [8.076, 6.386, 3.473], [5.913, 6.228, 8.723], [5.373, 3.835, 8.485], [1.911, 8.858, 4.07], [3.923, 3.83, 1.084], [7.909, 6.986, 10.046], [3.392, 8.121, 10.069], [7.425, 2.612, 9.675], [6.885, 1.636, 3.771]], "O": [[4.631, 4.951, 1.308], [2.264, 8.678, 9.505], [7.856, 7.745, 3.328], [6.677, 6.419, 9.859], [0.085, 1.327, 5.173], [1.998, 2.424, 6.546], [0.931, 3.767, 1.327], [4.622, 8.276, 9.635], [1.706, 5.241, 6.046], [9.1, 4.887, 8.04], [9.23, 0.824, 0.564], [1.906, 0.96, 1.115], [7.069, 5.5, 3.599], [4.682, 2.932, 7.808], [10.358, 7.491, 6.914], [8.732, 7.358, 9.074], [0.479, 6.415, 1.641], [5.353, 9.622, 3.986], [5.987, 7.06, 7.671], [3.246, 3.333, 2.235], [0.698, 3.823, 3.82], [9.409, 10.042, 7.547], [6.547, 10.207, 6.477], [8.456, 2.032, 8.89], [5.704, 1.569, 4.495], [1.64, 7.912, 5.022], [1.46, 10.119, 7.004], [7.265, 2.45, 0.419], [2.836, 1.034, 9.003], [5.104, 7.137, 2.729], [7.28, 0.686, 2.881], [0.72, 6.225, 9.283], [0.02, 8.6, 0.493], [9.307, 9.661, 5.082], [7.629, 2.768, 3.696], [8.325, 7.173, 0.803], [4.97, 0.415, 10.204], [1.333, 10.075, 4.438], [5.07, 3.929, 3.977], [10.072, 9.465, 2.56], [3.754, 0.6, 6.228], [4.556, 1.2, 2.082], [9.091, 3.833, 1.813], [8.462, 1.605, 6.117], [0.342, 0.016, 9.63], [6.734, 3.46, 8.832], [10.348, 1.376, 2.613], [3.023, 7.304, 0.609], [7.156, 4.156, 6.193], [7.594, 9.869, 9.554], [6.059, 9.234, 1.369], [9.406, 6.094, 3.288], [3.11, 6.014, 3.555], [3.885, 3.062, 10.558], [5.069, 5.135, 8.646], [2.64, 1.822, 4.07], [4.039, 6.914, 6.221], [6.208, 7.382, 5.408], [9.999, 3.304, 6.253], [2.559, 8.744, 2.917]], "Ti": [[1.469, 2.593, 2.464], [5.89, 9.526, 10.189], [0.182, 9.011, 6.224], [9.049, 0.229, 9.225], [8.308, 3.52, 7.361], [1.118, 7.216, 0.065], [9.541, 7.708, 1.988], [0.248, 0.017, 1.029], [8.522, 2.225, 1.8]]}}, "structure_relaxed_by_dft": {"cubic_cell_side_angstrom": 10.554, "positions_angstrom": {"Al": [[5.716, 10.52, 2.426], [1.817, 10.205, 8.732], [6.702, 4.052, 4.553], [3.407, 7.305, 2.373], [5.249, 0.09, 5.47], [2.031, 0.931, 5.481], [4.967, 5.436, 3.001], [3.55, 1.369, 0.219], [10.232, 0.07, 3.881], [9.893, 6.433, 8.23], [10.446, 4.779, 2.435], [3.36, 1.895, 7.517], [2.652, 6.419, 5.302], [4.196, 2.401, 3.425], [6.092, 8.044, 3.806], [8.197, 10.341, 6.312], [1.083, 3.732, 5.598]], "B": [[5.257, 7.088, 6.432], [9.676, 2.03, 5.812], [7.979, 6.341, 3.417], [5.903, 6.241, 8.705], [5.351, 3.836, 8.478], [1.905, 8.86, 4.035], [3.992, 3.831, 1.081], [7.913, 6.989, 10.029], [3.394, 8.069, 10.088], [7.409, 2.594, 9.67], [6.926, 1.649, 3.814]], "O": [[4.752, 4.904, 1.347], [2.274, 8.663, 9.535], [7.8, 7.709, 3.345], [6.68, 6.436, 9.834], [0.076, 1.322, 5.168], [1.976, 2.432, 6.531], [0.941, 3.772, 1.316], [4.635, 8.213, 9.69], [1.659, 5.25, 6.014], [9.067, 4.913, 8.03], [9.191, 0.76, 0.57], [1.925, 0.957, 1.117], [6.932, 5.462, 3.512], [4.653, 2.951, 7.776], [10.407, 7.48, 6.939], [8.737, 7.389, 9.064], [0.455, 6.418, 1.699], [5.342, 9.646, 3.956], [5.974, 7.062, 7.634], [3.246, 3.344, 2.201], [0.666, 3.811, 3.804], [9.428, 10.037, 7.541], [6.535, 10.109, 6.434], [8.483, 2.065, 8.896], [5.744, 1.585, 4.532], [1.608, 7.907, 4.977], [1.486, 10.093, 7.004], [7.228, 2.382, 0.421], [2.832, 1.047, 8.989], [5.137, 7.21, 2.605], [7.326, 0.689, 2.926], [0.698, 6.196, 9.319], [10.542, 8.588, 0.482], [9.304, 9.632, 5.082], [7.649, 2.799, 3.701], [8.331, 7.135, 0.807], [4.907, 0.365, 10.216], [1.362, 10.093, 4.409], [5.044, 3.925, 3.988], [10.092, 9.421, 2.581], [3.746, 0.619, 6.211], [4.603, 1.239, 2.096], [9.088, 3.779, 1.739], [8.423, 1.571, 6.106], [0.364, 0.032, 9.635], [6.705, 3.43, 8.826], [10.339, 1.355, 2.595], [3.0, 7.238, 0.627], [7.136, 4.171, 6.194], [7.533, 9.947, 9.428], [6.212, 9.292, 1.34], [9.297, 6.005, 3.261], [3.245, 6.041, 3.618], [3.938, 3.069, 10.528], [5.068, 5.141, 8.644], [2.638, 1.85, 4.053], [3.908, 6.988, 6.362], [6.011, 7.249, 5.315], [9.958, 3.296, 6.244], [2.553, 8.721, 2.879]], "Ti": [[1.489, 2.594, 2.449], [5.894, 9.51, 10.162], [0.207, 8.995, 6.232], [9.047, 0.251, 9.203], [8.292, 3.537, 7.365], [1.098, 7.206, 0.096], [9.516, 7.686, 2.007], [0.254, 0.003, 1.035], [8.501, 2.18, 1.792]]}}, "run_times": ["melt and quench on the learned potential PET-MAD-S 1.6 (with VASP's single points, to correct its pressure), 6 runs (97 to 102 atoms): 7,481 to 9,728 s each on 4 vCPUs (AMD EPYC).", "r²SCAN+rVV10 relaxation in VASP, 6 runs (97 to 102 atoms): 262 to 1,343 s each on 16 vCPUs (AMD EPYC).", "r²SCAN response to a field in VASP, 4 runs (97 to 102 atoms): 789 to 1,622 s each on 16 vCPUs (AMD EPYC, Intel Xeon).", "r²SCAN response to a field in VASP (again, by damped steps, as the Born charges had missed their sum rule) (97 atoms): 1,336 s on 16 vCPUs (AMD EPYC).", "r²SCAN+rVV10 force constants in VASP, 4 runs (97 to 102 atoms): 421 to 780 s each on 16 vCPUs (AMD EPYC).", "r²SCAN+rVV10 elastic constants in VASP, 5 runs (97 to 102 atoms): 636 to 1,580 s each on 16 vCPUs (AMD EPYC, Intel Xeon).", "HSE06 levels in VASP, 4 runs (97 to 102 atoms): 123 to 207 s each on 16 vCPUs (AMD EPYC).", "r²SCAN optical spectrum in VASP, 4 runs (97 to 102 atoms): 480 to 711 s each on 16 vCPUs (AMD EPYC).", "r²SCAN+rVV10 elastic constants in VASP, with no result: 1,487 s on 16 vCPUs (AMD EPYC)."]}